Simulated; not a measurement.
{"formula": "Sm6Co2In", "space_group": "Immm", "property": "Bader charges", "method": {"name": "r²SCAN, with Bader's analysis of the density", "program": "our DFT code", "known_error": "In our tests on ten compounds of lanthanides with 4f in the core, our DFT code's charge on the lanthanide was 0.03 to 0.08 e higher than VASP's, and no other element's differed by more."}, "notes": ["Sites are numbered by element in the order of the structure's list, and are given only where an element's atoms differ by 0.05 e or more.", "A Bader charge is not an oxidation state: in a salt it's usually smaller, and in an alloy it also counts how the atoms share the space.", "Our own script averages the atoms' charges, and gives any maximum of the density on a bond between two like atoms of a non-metal or metalloid to those atoms.", "Electrons between the atoms, as in an electride, count as an atom's unless the density has a maximum there.", "The remaining notes are on the crystal's structure and ground state.", "Sm is calculated as trivalent, with its 4f electrons held in the core, so their moment and levels are left out. Its PAW file is pslibrary's, regenerated with an added f projector that was set by agreement with VASP.", "r²SCAN puts the magnetic metals Cr, Fe and Co too low in energy beside many of their compounds, so one that has been made can seem unstable, most of all where that element is among its competing phases.", "r²SCAN can give a metal moments that are too large, or that the real one lacks, and can choose the wrong order."], "values": {"mean_charges_e": {"Sm": 0.86, "Co": -1.65, "In": -1.89}, "charges_of_unlike_sites_e": {"Sm1": 0.68, "Sm2": 0.94, "Sm3": 0.97, "In1": -2.03, "In2": -1.75}, "mean_basin_volumes_Å3": {"Sm": 25.4, "Co": 24.6, "In": 40.1}}, "structure": {"cell": {"a": 9.471, "b": 9.994, "c": 10.209}, "sites": [["Sm", "8l", 0, 0.2982, 0.2358], ["Sm", "8m", 0.1857, 0, 0.1742], ["Sm", "8n", 0.2854, 0.3179, 0], ["Co", "4g", 0, 0.1646, 0], ["Co", "4i", 0, 0, 0.3914], ["In", "2b", 0, 0.5, 0.5], ["In", "2d", 0.5, 0, 0.5]], "relaxed_in": "r²SCAN", "starting_structure": "a calculated one from the Materials Project"}, "ground_state": {"method": "r²SCAN", "program": "our DFT code", "energy_above_hull_meV_per_atom": 21, "magnetic_order_without_4f_moments": "antiferromagnetic"}, "run_times": {"this_property": ["Our DFT code, r²SCAN single point with Bader charges (36 atoms, 96 k-points, spin-polarised): 7.7 min on 16 vCPUs (AMD EPYC)."]}}